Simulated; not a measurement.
{"formula": "GeO2", "space_group": "I4_1/amd", "property": "spin–orbit splittings at the band edges", "method": {"name": "r²SCAN with spin–orbit coupling", "program": "dft", "known_error": "In our tests on 11 semiconductors with no atom heavier than tellurium, r²SCAN's split-off energies were typically 5% under the measured ones (in Carrier and Wei, arXiv:cond-mat/0403409), while its gaps are usually too narrow, and its spin splittings have had only one test against measurement (Sakano et al., arXiv:1205.3005)."}, "notes": ["The bands, and so the gap, were made self-consistent with spin–orbit coupling, with no atom moved.", "The crystal has an inversion, which with time reversal keeps every level twofold, so no band's spins are split.", "Coordinates of k are in the reciprocal axes of the conventional cell.", "The remaining notes are on the crystal's structure and ground state.", "The gap in r²SCAN is typically 20 to 30% too narrow, by our tests."], "structure": {"origin_choice": 2, "cell": {"a": 3.705, "c": 9.034}, "sites": [["Ge", "4a", 0, 0.75, 0.125], ["O", "8e", 0, 0.25, 0.0821]], "relaxed_in": "r²SCAN", "starting_structure": "a calculated one from the Alexandria database"}, "values": {"r²SCAN_gap_without_the_coupling_eV": 3.29, "r²SCAN_gap_with_the_coupling_eV": 3.29, "valence_top_at": "zone-boundary point k = (0.5, 0.5, 0.5)", "conduction_bottom_at": "Γ", "valence_spin_splitting_meV": 0, "valence_spin_splitting_coefficient_α_eV_Å": 0, "conduction_spin_splitting_meV": 0, "conduction_spin_splitting_coefficient_α_eV_Å": 0}, "measured": ["Measured on GeO2 (rutile, P42/mnm): band gap 4.6 eV.", "Measured on GeO2 (rutile, P42/mnm): band gap 4.68 eV.", "Measured on GeO2 (rutile, P42/mnm): band gap 4.68 eV (10 K, optical absorption)."], "ground_state": {"method": "r²SCAN", "program": "dft", "energy_above_hull_meV_per_atom": 83, "magnetic_order": "none"}, "notes_on_the_results": {"notes": ["Without the coupling, neither edge is a threefold level that lies clear of the other bands, so no split-off energy is given.", "The remaining notes are on the crystal's structure and ground state.", "The crystal lies 83 meV per atom above another structure of this formula, one from the Materials Project in space group P4_2/mnm."]}, "run_times": {"this_property": ["r²SCAN+SOC single point with band energies (6 atoms, 147 k-points, with a search for the band edges over many further k-points): 6 s on 16 vCPUs (Intel Xeon)."]}}